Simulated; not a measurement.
{"formula": "C14H14N2S3", "space_group": "P-1", "property": "electric field gradients and quadrupole couplings", "method": {"name": "r²SCAN+rVV10", "program": "dft", "known_error": "In our tests on 74 crystals, 83 quadrupole couplings of various elements lay typically 10% from the measured ones, and within 25% four times in five, though small ones can be far off."}, "notes": ["The gradients are for atoms at rest. Vzz is the tensor's principal value of largest size. A coupling is the size of eQVzz/h, for the isotope's tabulated quadrupole moment Q (Stone, IAEA, INDC(NDS)-0833, 2021). A site's number counts its element's sites in the structure's order.", "Our tests had no ²H, and no ¹⁴N in a molecule. Where water or a CH₃, NH₃ or NH₄ group turns, a measured coupling is an average, and can be far smaller.", "The remaining notes are on the crystal's structure and ground state.", "In a crystal of molecules, the gap in r²SCAN+rVV10 was typically 35 to 45% narrower than by G₀W₀ in our tests."], "caution": "Some of these results are doubtful; see the notes after them.", "values": {"sites": {"C1": {"Vzz_1e21_V_per_m2": 2.7, "asymmetry": 0.59}, "C2": {"Vzz_1e21_V_per_m2": 2.77, "asymmetry": 0.1}, "C3": {"Vzz_1e21_V_per_m2": 2.18, "asymmetry": 0.12}, "C4": {"Vzz_1e21_V_per_m2": 2.74, "asymmetry": 0.11}, "C5": {"Vzz_1e21_V_per_m2": 2.25, "asymmetry": 0.15}, "C6": {"Vzz_1e21_V_per_m2": -2.61, "asymmetry": 0.08}, "C7": {"Vzz_1e21_V_per_m2": 2.92, "asymmetry": 0.14}, "C8": {"Vzz_1e21_V_per_m2": -2.01, "asymmetry": 0.54}, "C9": {"Vzz_1e21_V_per_m2": 2.99, "asymmetry": 0.14}, "C10": {"Vzz_1e21_V_per_m2": 2.52, "asymmetry": 0.3}, "C11": {"Vzz_1e21_V_per_m2": 1.01, "asymmetry": 0.42}, "C12": {"Vzz_1e21_V_per_m2": 2.55, "asymmetry": 0.3}, "C13": {"Vzz_1e21_V_per_m2": 2.87, "asymmetry": 0.14}, "C14": {"Vzz_1e21_V_per_m2": 2.15, "asymmetry": 0.7}, "H1": {"Vzz_1e21_V_per_m2": 2.85, "asymmetry": 0.07, "isotope": "2H", "quadrupole_coupling_size_MHz": 0.197, "highest_NQR_line_MHz": 0.151}, "H2": {"Vzz_1e21_V_per_m2": 2.92, "asymmetry": 0.07, "isotope": "2H", "quadrupole_coupling_size_MHz": 0.202, "highest_NQR_line_MHz": 0.155}, "H3": {"Vzz_1e21_V_per_m2": 2.91, "asymmetry": 0.06, "isotope": "2H", "quadrupole_coupling_size_MHz": 0.201, "highest_NQR_line_MHz": 0.154}, "H4": {"Vzz_1e21_V_per_m2": 2.97, "asymmetry": 0.07, "isotope": "2H", "quadrupole_coupling_size_MHz": 0.205, "highest_NQR_line_MHz": 0.157}, "H5": {"Vzz_1e21_V_per_m2": 2.91, "asymmetry": 0.08, "isotope": "2H", "quadrupole_coupling_size_MHz": 0.201, "highest_NQR_line_MHz": 0.155}, "H6": {"Vzz_1e21_V_per_m2": 2.74, "asymmetry": 0.02, "isotope": "2H", "quadrupole_coupling_size_MHz": 0.189, "highest_NQR_line_MHz": 0.143}, "H7": {"Vzz_1e21_V_per_m2": 2.7, "asymmetry": 0.05, "isotope": "2H", "quadrupole_coupling_size_MHz": 0.187, "highest_NQR_line_MHz": 0.142}, "H8": {"Vzz_1e21_V_per_m2": 2.77, "asymmetry": 0.03, "isotope": "2H", "quadrupole_coupling_size_MHz": 0.191, "highest_NQR_line_MHz": 0.145}, "H9": {"Vzz_1e21_V_per_m2": 2.9, "asymmetry": 0.06, "isotope": "2H", "quadrupole_coupling_size_MHz": 0.2, "highest_NQR_line_MHz": 0.153}, "H10": {"Vzz_1e21_V_per_m2": 2.77, "asymmetry": 0.06, "isotope": "2H", "quadrupole_coupling_size_MHz": 0.191, "highest_NQR_line_MHz": 0.147}, "H11": {"Vzz_1e21_V_per_m2": 2.85, "asymmetry": 0.05, "isotope": "2H", "quadrupole_coupling_size_MHz": 0.197, "highest_NQR_line_MHz": 0.151}, "H12": {"Vzz_1e21_V_per_m2": 2.79, "asymmetry": 0.05, "isotope": "2H", "quadrupole_coupling_size_MHz": 0.193, "highest_NQR_line_MHz": 0.147}, "H13": {"Vzz_1e21_V_per_m2": 2.92, "asymmetry": 0.06, "isotope": "2H", "quadrupole_coupling_size_MHz": 0.202, "highest_NQR_line_MHz": 0.154}, "H14": {"Vzz_1e21_V_per_m2": 3.03, "asymmetry": 0.2, "isotope": "2H", "quadrupole_coupling_size_MHz": 0.209, "highest_NQR_line_MHz": 0.167}, "N1": {"Vzz_1e21_V_per_m2": -9.51, "asymmetry": 0.68, "Vzz_axis": "at 43° to its shortest bond (to C)", "isotope": "14N", "quadrupole_coupling_size_MHz": 4.7, "highest_NQR_line_MHz": 4.32}, "N2": {"Vzz_1e21_V_per_m2": -8.13, "asymmetry": 0.58, "Vzz_axis": "at 87° to the line to its nearest atom, an H", "isotope": "14N", "quadrupole_coupling_size_MHz": 4.02, "highest_NQR_line_MHz": 3.6}, "S1": {"Vzz_1e21_V_per_m2": 16.2, "asymmetry": 0.5, "isotope": "33S", "quadrupole_coupling_size_MHz": 27.1, "highest_NQR_line_MHz": 14.1}, "S2": {"Vzz_1e21_V_per_m2": 19.0, "asymmetry": 0.87, "isotope": "33S", "quadrupole_coupling_size_MHz": 31.9, "highest_NQR_line_MHz": 17.9}, "S3": {"Vzz_1e21_V_per_m2": -20.4, "asymmetry": 0.9, "isotope": "33S", "quadrupole_coupling_size_MHz": 34.3, "highest_NQR_line_MHz": 19.3}}}, "structure": {"cell": {"a": 7.749, "b": 9.475, "c": 10.587, "alpha": 65.81, "beta": 77.78, "gamma": 79.19}, "sites": [["C", "2i", 0.0408, 0.2261, 0.4607], ["C", "2i", 0.047, 0.8138, 0.6197], ["C", "2i", 0.0274, 0.3024, 0.9925], ["C", "2i", 0.0535, 0.6782, 0.4709], ["C", "2i", 0.0937, 0.1437, 0.0504], ["C", "2i", 0.1048, 0.3752, 0.8567], ["C", "2i", 0.2238, 0.7574, 0.6339], ["C", "2i", 0.2212, 0.0965, 0.9587], ["C", "2i", 0.231, 0.623, 0.4835], ["C", "2i", 0.2325, 0.1688, 0.4786], ["C", "2i", 0.2863, 0.8257, 0.1341], ["C", "2i", 0.3116, 0.9412, 0.9863], ["C", "2i", 0.3168, 0.6618, 0.5656], ["C", "2i", 0.4073, 0.2604, 0.2068], ["H", "2i", 0.0127, 0.3546, 0.5919], ["H", "2i", 0.0259, 0.1119, 0.3273], ["H", "2i", 0.0742, 0.6387, 0.9529], ["H", "2i", 0.0471, 0.0639, 0.1545], ["H", "2i", 0.0782, 0.4949, 0.787], ["H", "2i", 0.1611, 0.7758, 0.1586], ["H", "2i", 0.2435, 0.0713, 0.5794], ["H", "2i", 0.2826, 0.8822, 0.2061], ["H", "2i", 0.2888, 0.7875, 0.6992], ["H", "2i", 0.2992, 0.2609, 0.4778], ["H", "2i", 0.3007, 0.5493, 0.4284], ["H", "2i", 0.3937, 0.7308, 0.1544], ["H", "2i", 0.4538, 0.6164, 0.5789], ["H", "2i", 0.4514, 0.6723, 0.9891], ["N", "2i", 0.4063, 0.9145, 0.88], ["N", "2i", 0.4849, 0.7677, 0.9004], ["S", "2i", 0.2579, 0.2506, 0.7991], ["S", "2i", 0.3276, 0.4411, 0.1931], ["S", "2i", 0.3663, 0.09, 0.3555]], "relaxed_in": "r²SCAN+rVV10", "starting_structure": "a measured one from the Crystallography Open Database"}, "ground_state": {"method": "r²SCAN+rVV10", "program": "dft", "energy_above_hull_meV_per_atom": 211, "magnetic_order": "none"}, "notes_on_the_results": {"notes": ["By Löwdin's projections, N1's p orbital along the axis of Vzz holds 1.56 electrons, and the two across it 1.12 each on average; N2's p orbital along the axis of Vzz holds 1.54 electrons, and the two across it 1.18 each on average. These counts move charge from anions to cations, so they compare only between sites with like neighbours, and to about 0.03 electron. In our tests such counts followed large changes of a gradient, but not always those of about 10%.", "Where the asymmetry is near 1, Vzz's sign and axis say little.", "The remaining notes are on the crystal's structure and ground state.", "Its volume ends 7% smaller than in the measured structure from which it began. The calculation leaves out thermal and zero-point expansion."]}, "run_times": {"this_property": ["r²SCAN+rVV10 single point with electric field gradients (66 atoms, 60 k-points): 27 s on 16 vCPUs (AMD EPYC).", "r²SCAN+rVV10 single point (66 atoms, 60 k-points): 41 s on 16 vCPUs (AMD EPYC).", "Together these used 18 vCPU-minutes."]}}